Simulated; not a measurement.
{"formula": "Sn(IO3)4", "space_group": "P-1", "property": "point defect", "of": {"defect": "interstitial H"}, "method": {"name": "r²SCAN+rVV10 supercell at one k-point, searched from several starting structures in PBEsol, corrected for its size, and set against HSE06's band edges", "program": "VASP 6.6.1, with our DFT code for the band edges and the permittivity, and pydefect 0.10.1 for the correction"}, "notes": ["Charges from +1 to −1 were calculated, in a supercell of 68 atoms whose images lie 10.3 Å apart. There, at one mean-value k-point, away from Γ, VASP relaxed ten defect structures with PBEsol, and then, with r²SCAN+rVV10, the best at each charge that the defect held. A relaxation stops, often at its first step in the second functional, once it is predicted to gain under 4 meV more in the first or 8 meV in the second, and that gain is counted. One that runs out of steps may have up to 50 meV left. The size correction (after Kumagai and Oba) uses a static permittivity of 8.3 to 13.5 by axis.", "Only its likeliest places were calculated, so a lower one may have been missed. Only the nearest neighbours are listed, so longer bonds may be left out. HSE06 often makes so wide a gap too narrow, by a few tenths of an eV or, in the widest, by over 2 eV, so levels may lie further from one edge or both than is given, and one just inside the true gap may be missed. The edges' error also passes into the formation energies of charged states, and of those with a shallow or localised carrier.", "The remaining notes are on the crystal's structure and ground state.", "The gap in r²SCAN+rVV10 is typically 20 to 30% too narrow, by our tests."], "structure": {"cell": {"a": 5.054, "b": 6.196, "c": 8.338, "alpha": 88.43, "beta": 88.81, "gamma": 89.26}, "sites": [["Sn", "1a", 0, 0, 0], ["I", "2i", 0.0142, 0.2946, 0.6544], ["I", "2i", 0.4969, 0.2293, 0.2598], ["O", "2i", 0.1435, 0.2515, 0.8605], ["O", "2i", 0.1585, 0.563, 0.6209], ["O", "2i", 0.2143, 0.0563, 0.2], ["O", "2i", 0.2672, 0.1377, 0.5533], ["O", "2i", 0.3057, 0.7996, 0.9261], ["O", "2i", 0.3479, 0.4818, 0.2094]], "relaxed_in": "r²SCAN+rVV10", "starting_structure": "a measured one from the Crystallography Open Database"}, "values": {"host_band_gap_eV": 4.21, "stable_charges": [1, -1], "further_charges_may_be_stable": true, "transition_levels": [{"charges": "+1/-1", "above_valence_band_eV": 2.78, "below_conduction_band_eV": 1.43}], "formation_energy_with_fermi_level_at_valence_band_top_eV": {"+1": -1.1, "0": 1.71, "-1": 4.45}, "formation_energy_with_fermi_level_in_mid_gap_eV": 1.0, "growth_for_these_energies": {"chemical_potentials_from_elements_at_0_K_eV": {"H": -1.73}, "in_equilibrium_with": ["solid I₂O₅ from the Materials Project", "solid HI₃O₈ from the Materials Project"]}, "capture_of_a_carrier": {"charge_before": -1, "captures": "hole", "zero_phonon_line_eV": 2.74, "relaxation_energy_eV": 1.25, "mean_phonon_energy_meV": 49, "huang_rhys_factor": null, "classical_barrier_to_nonradiative_capture_eV": 0.44, "emission_peak_if_radiative_eV": 1.49, "emission_width_at_300_K_eV": 0.68}}, "ground_state": {"method": "r²SCAN+rVV10", "program": "our DFT code", "energy_above_hull_meV_per_atom": 4, "magnetic_order": "none"}, "notes_on_the_results": {"notes": ["Aligned by the mean electrostatic potential, HSE06's valence-band top lies 0.60 eV below r²SCAN+rVV10's, and its conduction-band bottom 0.29 eV above r²SCAN+rVV10's, whose gap is 3.32 eV with the supercell's settings. These values leave out spin–orbit coupling, which narrows the ground state's gap by 0.04 eV. Unless it is said below, a deep level stays put while those edges move, so its depth changes by that edge's shift.", "The level (+1/−1) takes more than one electron at once, but there the charge 0 lies 0.04 eV higher, so near that a negative U isn't shown.", "At a charge of +1, it has 1 O at 1.03 Å. At a charge of −1, it has 1 O at 0.97 Å, and 2 O atoms have moved 0.6 to 0.9 Å off their sites.", "By these energies the crystal can't form from I₂ and O₂ at 1000 K and 1 bar (−1.06 eV for I and −1.10 eV for O), so, of the growths that its competing phases allow, the one that needs the least of those gases is taken, whether or not it is the best. These energies put the crystal 4 meV per atom above its competing phases of other formulas, which is within the functional's error, so it is taken as level with them, which narrows the chemical potentials' range or fixes them. From H₂ gas at 1000 K and 1 bar, whatever else that would form, H⁺ costs −2.12 eV with the Fermi level at the valence-band top.", "At a charge of −1 the defect can capture a hole from the valence-band top, which frees 2.74 eV. The atoms then move, by 9.6 amu^½ Å in mass-weighted distance, and give 1.25 eV to phonons, so the emission peaks at 1.49 eV. Of that relaxation, 0.24 eV is the correction for the cell's size, mostly for the ions' polarisation beyond it. The motion and its forces are only those within the cell. By the forces that set off that motion, the phonons' mean energy is 49 meV, and so the Huang–Rhys factor is 25. That makes the band 0.59 eV wide at half its height in the cold, and 0.68 eV at 300 K. The two states' parabolas cross 0.44 eV up, which is the classical barrier to capture without light. Any error in HSE06's gap passes into these energies. This capture is at the level (0/−1), 2.74 eV above the valence-band top and 1.47 eV below the conduction-band bottom. That isn't among the levels above, since the state at a charge of 0 misses being stable by 0.04 eV where it comes nearest. In that state, with one unpaired electron and 67% of the atoms' spin on one I and one O, it has 1 O at 0.97 Å. Stiff modes rule the phonons' mean energy, and far softer ones the atoms' motion, so that Huang–Rhys factor can't be trusted. The hole is taken from its band's edge, though by this method it first traps itself in this crystal, by 0.45 eV, which would lower the zero-phonon line by as much. In our tests in GaN, this method's emission peaks were 0.15 to 0.9 eV too low.", "H is bonded at −1 as it is at +1, so it isn't a hydride there, and the two electrons are on the host.", "Steam and hydrogen's other gaseous compounds are counted only as solids at 0 K, so in a crystal that hydrogen reduces easily the true formation energy is higher. With the Fermi level less than 1.10 eV above the valence-band top its energy is below zero, so it would form until it had pushed the Fermi level back."], "on_the_method": {"known_error": "This sort of defect wasn't checked systematically, but donors' levels deeper than 0.1 eV were 0.4 eV from measured ones on average, and anion vacancies' 0.6 eV; formation energies were 0.5 eV off for Schottky and Frenkel pairs, nearly all in halides, and a like calculation of neutral oxygen vacancies was 0.8 eV off."}}, "run_times": {"this_property": ["Our DFT code, r²SCAN single point (17 atoms, 36 k-points): 15 s on 4 vCPUs (AMD EPYC).", "Our DFT code, r²SCAN single point (17 atoms, 144 k-points): 12 s on 16 vCPUs (AMD EPYC).", "Our DFT code, r²SCAN single point with band energies, 3 runs (17 atoms, 36 k-points): from 8 s (bands at 30 k-points) to 17 s (bands at 131 k-points) on 16 vCPUs (AMD EPYC), summing to 35 s.", "Our DFT code, HSE06 single point with band energies (17 atoms, 24 k-points, bands at 5 k-points): 77 s on 16 vCPUs (AMD EPYC).", "Our DFT code, r²SCAN single point with band energies (17 atoms, 72 k-points, bands at 4 k-points): 8 s on 16 vCPUs (AMD EPYC).", "Our DFT code, r²SCAN DFPT Γ-point phonons, permittivity and Born charges with their ground state (17 atoms, 36 k-points, further k-points of its own for the field's response): 36 s on 16 vCPUs (AMD EPYC).", "pydefect, finite-size charge corrections, 11 runs: 2 s each on 4 vCPUs, summing to 22 s.", "Its runs, timed or not, include those on the perfect crystal, and any on an element, but not those behind its hull of competing phases."]}}